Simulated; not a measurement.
{"formula": "K2Fe2O(AsO4)2", "space_group": "Pnma", "property": "refractive index and optical absorption", "method": {"name": "r²SCAN+U by independent particles, moved to HSE06's gap, without excitons, local fields, phonons or spin–orbit coupling", "program": "dft", "known_error": "We have no test on magnets, and in our tests on 54 other crystals with direct gaps over 1.2 eV, it missed the refractive index measured below the gap by 3% on average."}, "notes": ["In a magnet one shift for all transitions is crude, and those within an ion's own shell, which colour many such crystals, are missing.", "The onsets share the error of HSE06's gap. In our tests on 44 magnetic insulators of 3d metals, HSE06 missed the measured gap, mostly an edge of absorption, by 0.7 eV on average, and was usually too wide.", "Coordinates of k are in the reciprocal axes of the conventional cell.", "The remaining notes are on the crystal's structure and ground state.", "A non-collinear magnetic order, of which none was calculated, may be lower.", "In our tests on oxides, the gap in r²SCAN with a U missed measured ones by 0.5 eV on average, and was about as often too wide as too narrow.", "r²SCAN+U can choose the wrong magnetic order, or give one to a crystal that really has none."], "structure": {"cell": {"a": 8.55, "b": 5.772, "c": 17.908}, "sites": [["K", "4c", 0.0436, 0.25, 0.2337], ["K", "4c", 0.0959, 0.25, 0.6315], ["Fe", "4a", 0, 0, 0], ["Fe", "4c", 0.2146, 0.25, 0.4326], ["As", "4c", 0.183, 0.25, 0.8518], ["As", "4c", 0.3244, 0.25, 0.0592], ["O", "4c", 0.0075, 0.25, 0.4754], ["O", "4c", 0.0448, 0.25, 0.9226], ["O", "4c", 0.0852, 0.25, 0.7728], ["O", "4c", 0.322, 0.25, 0.1518], ["O", "4c", 0.4391, 0.25, 0.4341], ["O", "8d", 0.1984, 0.5128, 0.3616], ["O", "8d", 0.2328, 0.0076, 0.0249]], "relaxed_in": "r²SCAN+U (U = 2.5 eV on Fe)", "starting_structure": "a calculated one from the Materials Project"}, "values": {"refractive_index_at_long_wavelengths": 1.79, "electronic_permittivity": 3.2, "refractive_index_at_589_nm": 1.84, "refractive_index_at_589_nm_by_polarisation": {"along a": 1.87, "along b": 1.85, "along c": 1.8}, "birefringence_at_long_wavelengths": 0.051, "birefringence_at_589_nm": 0.069, "abbe_number": 20, "onset_of_direct_absorption_at_1_per_μm_eV": 3.37, "onset_above_band_gap_eV": 0.44, "onset_of_direct_absorption_at_10_per_μm_eV": 4.26, "direct_absorption_at_589_nm_per_μm": 0, "efficiency_of_an_ideal_solar_cell_0.5_μm_thick_by_direct_absorption_percent": 1.6}, "ground_state": {"method": "r²SCAN+U", "program": "dft", "energy_above_hull_meV_per_atom": 0, "magnetic_order": "antiferromagnetic"}, "notes_on_the_results": {"notes": ["Every transition is moved up by 0.98 eV, which makes the least direct gap 2.94 eV, as in HSE06. That is also its band gap, to within 0.02 eV.", "The transition across r²SCAN+U's least direct gap, at the zone-boundary point k = (0.5, 0, 0), is forbidden or nearly so: its Kane energy 2|p|²/m is under 0.01 eV. The first transition at that point whose mean Kane energy is 1 eV or more lies 2.76 eV higher.", "Direct absorption that is under 1 per μm, but can still matter in a thick piece, begins at the least direct gap of 2.94 eV.", "Some polarisation reaches 1 per μm at 3.35 eV, and at 3.81 eV all of them do, a spread of 0.46 eV. By axis, it is first reached at 3.35 eV along a, 3.70 eV along b and 3.81 eV along c.", "Up to 10 eV, the mean ε₂, smoothed by 0.1 eV, has peaks of 2.0 at 5.3 eV and 2.1 at 6.7 eV.", "Sunlight (AM1.5G) offers 2.3 mA/cm² above the band gap of 2.93 eV, of which a film 500 nm thick on a mirror, with no reflection at its front, absorbs 0.7. With only the radiative loss of a perfect absorber with that gap, a film's efficiency would be 1.6%."]}, "run_times": {"this_property": ["HSE06 single point with band energies (60 atoms, 6 k-points, bands at 6 k-points, spin-polarised): 2.7 min on 32 vCPUs (Intel Xeon).", "r²SCAN+U single point with independent-particle optics (60 atoms, 60 k-points, 30-point k-mesh for the optics, 493 bands, k·p interpolation between the k-points, spin-polarised): 6.6 min on 16 vCPUs (Intel Xeon).", "r²SCAN+U single point with independent-particle optics (60 atoms, 60 k-points, 1 k-point for the optics, 126 empty bands, spin-polarised): 5.3 min on 16 vCPUs (Intel Xeon).", "Together these used 4.6 vCPU-hours."]}}